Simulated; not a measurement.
{"series": "Single H atoms in oxygen vacancies in amorphous In–Ga–Zn oxide (In:Ga:Zn = 5:1:3)", "what_changes": "the site, named by the metals about the O that was taken out", "about": "These values are gathered from the members' own records, and the series may have further members that aren't given here. A pair of members is compared in the methods that have both. The methods disagree on it if two put it in opposite orders, each by more than any stated margin, and it's otherwise too close to tell if one is within that margin. Signs are counted likewise. A percentage is null where the mean size is within the margin. Agreement between methods doesn't show that they're right.", "quantities": [{"quantity": "the level (+1/−1) from the conduction edge, in eV"}, {"quantity": "the level (+1/−1) from the conduction edge once each charge has made the most downhill of its lowest few hops, if any, in eV"}, {"quantity": "the formation energy at charge +1, in eV"}, {"quantity": "the formation energy at charge −1, in eV"}, {"quantity": "the energy of filling the same site's vacancy from H₂, from charge 0 to +1, for each H and with electrons at the conduction edge, in eV", "methods_and_checks": ["Plane-wave PAW DFT, in periodic amorphous cells of about 72 metal atoms that a learned potential quenched and r²SCAN relaxed. r²SCAN found the structures, and the hybrids are single points there. DD-PBE0 has 1/ε∞ of exact exchange, and HISS is a double range-separated hybrid. \"HSE06, relaxed\" is no single point, but has each structure converged again in HSE06. At each charge DFT relaxed starting structures about the site, and for a full shell that stayed there a learned potential proposed more. The lowest form at the site was taken, which needn't be the lowest in the cell. Where hops were searched, it then settled, step by step, into any lower minimum that it reaches with its electrons kept, either over less than 0.2 eV or, if that minimum is no hop away, by a way no higher than its lowest hop. Values are for the settled form unless they say otherwise. Only forms with the H on metal were searched, and a hydroxyl beside trapped electrons may lie lower. Further electrons count as the defect's if a metal within 4.2 Å of the H has a good share of them, so their trap may be a new bond beside it. Some starts at −1 moved metals or an O by 1 to 3 Å to make room for one, and how fast such a form arises is unknown. The learned potential followed up only the first round of those starts, and only where that gave a new or lower form. A formation energy has the Fermi level at the conduction edge, counts O from ½O₂ and H from ½H₂ at rest, and has Kumagai and Oba's correction for a charge's images. A level (q/q′) is the Fermi level at which those charges tie. Levels are counted from the same method's conduction edge in the perfect cell, with its atoms at rest, so a negative one is in the gap and a positive one in the band. A site that has no such form, as one that traps nothing, has no value. From each method's conduction edge, 29 levels lay on average 0.57 eV higher in r²SCAN than in the RPA with G₀W₀'s edge, and 0.40 higher in HSE06 (19 and 14% of G₀W₀'s gap). DD-PBE0's and HISS's differed from the RPA's by 2 and 5% of it (root mean squares), though their gaps are 17% wider. In a larger sample r²SCAN's offset from the RPA was about 60% greater in Ga₂O₃ than in In-rich films, and HSE06's 35% (from seven and eight levels), so both probably understate a fall in levels with Ga. Shallow forms may ionise in a larger cell, and are commonest in films with little Ga. We found no measured thermodynamic level or formation energy of this defect in an amorphous film, so those and their trends with composition are unchecked. In crystalline ZnO, r²SCAN makes H on an O site a shallow donor, as is observed. Five of hydrogen's harmonic wavenumbers in crystalline ZnO and In₂O₃ were 5.3% from measured ones in r²SCAN (root mean square, with the stretches' anharmonicity taken out), which just misses our bar of 5%. This defect's two were 8% low and 5% high. HSE06's gap of amorphous InGaZnO₄ is 21% under measured ones, and DD-PBE0's and HISS's are 8 to 9% over."], "members": [{"member": "cell 1, site 108 (In2GaZn)", "r²SCAN": -0.87, "HSE06": -0.78, "DD-PBE0": -0.48, "HISS": -0.72, "HSE06, relaxed": -0.74}, {"member": "cell 1, site 118 (In3Zn)", "note": "The bare vacancy is shallow in r²SCAN.", "r²SCAN": -0.91, "HSE06": -0.73, "DD-PBE0": -0.44, "HSE06, relaxed": -0.69}, {"member": "cell 1, site 163 (In2Zn)", "r²SCAN": -0.54, "HSE06": -0.21, "DD-PBE0": 0.1, "HISS": 0.07, "HSE06, relaxed": -0.19}, {"member": "cell 2, site 135 (In4)", "note": "The bare vacancy is shallow in r²SCAN.", "r²SCAN": -0.44, "HSE06": -0.2, "DD-PBE0": 0.08, "HISS": -0.22, "HSE06, relaxed": -0.15}, {"member": "cell 2, site 151 (GaZn2)", "r²SCAN": -0.6, "HSE06": -0.39, "DD-PBE0": -0.08, "HISS": -0.22, "HSE06, relaxed": -0.36}, {"member": "cell 3, site 105 (GaZn2)", "r²SCAN": -0.88, "HSE06": -0.71, "DD-PBE0": -0.4, "HISS": -0.59, "HSE06, relaxed": -0.66}, {"member": "cell 3, site 114 (In3Zn)", "r²SCAN": -0.79, "DD-PBE0": -0.27, "HISS": -0.44, "HSE06, relaxed": -0.52}, {"member": "cell 3, site 164 (In3Ga)", "note": "The bare vacancy is shallow in r²SCAN.", "r²SCAN": -0.66, "HSE06": -0.44, "DD-PBE0": -0.14, "HISS": -0.26, "HSE06, relaxed": -0.39}, {"member": "cell 4, site 101 (In2GaZn)", "r²SCAN": -0.71, "HSE06": -0.43, "DD-PBE0": -0.13, "HISS": -0.24}, {"member": "cell 4, site 110 (In3Zn)", "r²SCAN": -0.7, "HSE06": -0.33, "DD-PBE0": -0.02, "HISS": 0.03, "HSE06, relaxed": -0.29}, {"member": "cell 4, site 84 (In2Zn2)", "r²SCAN": -1.6, "HSE06": -1.43, "DD-PBE0": -1.13, "HISS": -1.36, "HSE06, relaxed": -1.38}, {"member": "cell 5, site 82 (In4)", "HSE06": -0.38, "DD-PBE0": -0.08, "HISS": -0.25, "HSE06, relaxed": -0.34}, {"member": "cell 5, site 83 (InGaZn)", "r²SCAN": -0.84, "HSE06": -0.63, "DD-PBE0": -0.32, "HISS": -0.43, "HSE06, relaxed": -0.56}, {"member": "cell 5, site 89 (In2Zn2)", "HSE06": -0.42, "DD-PBE0": -0.12, "HISS": -0.25}, {"member": "cell 6, site 122 (In2Zn2)", "r²SCAN": -0.62, "HSE06": -0.4, "DD-PBE0": -0.09, "HISS": -0.26}, {"member": "cell 6, site 78 (In3Zn)", "note": "The bare vacancy is shallow in r²SCAN.", "HSE06": -0.78, "DD-PBE0": -0.49, "HISS": -0.73, "HSE06, relaxed": -0.73}]}, {"quantity": "the energy of filling the same site's vacancy from H₂, from charge +2 to +1, for each H and with electrons at the conduction edge, in eV", "methods_and_checks": ["Plane-wave PAW DFT, in periodic amorphous cells of about 72 metal atoms that a learned potential quenched and r²SCAN relaxed. r²SCAN found the structures, and the hybrids are single points there. DD-PBE0 has 1/ε∞ of exact exchange, and HISS is a double range-separated hybrid. \"HSE06, relaxed\" is no single point, but has each structure converged again in HSE06. At each charge DFT relaxed starting structures about the site, and for a full shell that stayed there a learned potential proposed more. The lowest form at the site was taken, which needn't be the lowest in the cell. Where hops were searched, it then settled, step by step, into any lower minimum that it reaches with its electrons kept, either over less than 0.2 eV or, if that minimum is no hop away, by a way no higher than its lowest hop. Values are for the settled form unless they say otherwise. Only forms with the H on metal were searched, and a hydroxyl beside trapped electrons may lie lower. Further electrons count as the defect's if a metal within 4.2 Å of the H has a good share of them, so their trap may be a new bond beside it. Some starts at −1 moved metals or an O by 1 to 3 Å to make room for one, and how fast such a form arises is unknown. The learned potential followed up only the first round of those starts, and only where that gave a new or lower form. A formation energy has the Fermi level at the conduction edge, counts O from ½O₂ and H from ½H₂ at rest, and has Kumagai and Oba's correction for a charge's images. A level (q/q′) is the Fermi level at which those charges tie. Levels are counted from the same method's conduction edge in the perfect cell, with its atoms at rest, so a negative one is in the gap and a positive one in the band. A site that has no such form, as one that traps nothing, has no value. From each method's conduction edge, 29 levels lay on average 0.57 eV higher in r²SCAN than in the RPA with G₀W₀'s edge, and 0.40 higher in HSE06 (19 and 14% of G₀W₀'s gap). DD-PBE0's and HISS's differed from the RPA's by 2 and 5% of it (root mean squares), though their gaps are 17% wider. In a larger sample r²SCAN's offset from the RPA was about 60% greater in Ga₂O₃ than in In-rich films, and HSE06's 35% (from seven and eight levels), so both probably understate a fall in levels with Ga. Shallow forms may ionise in a larger cell, and are commonest in films with little Ga. We found no measured thermodynamic level or formation energy of this defect in an amorphous film, so those and their trends with composition are unchecked. In crystalline ZnO, r²SCAN makes H on an O site a shallow donor, as is observed. Five of hydrogen's harmonic wavenumbers in crystalline ZnO and In₂O₃ were 5.3% from measured ones in r²SCAN (root mean square, with the stretches' anharmonicity taken out), which just misses our bar of 5%. This defect's two were 8% low and 5% high. HSE06's gap of amorphous InGaZnO₄ is 21% under measured ones, and DD-PBE0's and HISS's are 8 to 9% over."], "members": [{"member": "cell 1, site 108 (In2GaZn)", "r²SCAN": -0.13, "HSE06": -0.23}, {"member": "cell 1, site 118 (In3Zn)", "r²SCAN": -0.41, "HSE06": -0.47, "DD-PBE0": -0.8, "HISS": -0.83, "HSE06, relaxed": -0.51}, {"member": "cell 1, site 163 (In2Zn)", "r²SCAN": -0.08, "HSE06": -0.25, "DD-PBE0": -0.58, "HISS": -0.77, "HSE06, relaxed": -0.27}, {"member": "cell 2, site 135 (In4)", "r²SCAN": 0.07, "HSE06": -0.19, "DD-PBE0": -0.53, "HISS": -0.87, "HSE06, relaxed": -0.23}, {"member": "cell 2, site 151 (GaZn2)", "r²SCAN": -0.08, "HSE06": -0.14, "DD-PBE0": -0.47, "HISS": -0.52, "HSE06, relaxed": -0.17}, {"member": "cell 3, site 105 (GaZn2)", "r²SCAN": -0.2, "HSE06": -0.29, "DD-PBE0": -0.62, "HISS": -0.69, "HSE06, relaxed": -0.32}, {"member": "cell 3, site 164 (In3Ga)", "r²SCAN": 0.64, "HSE06": 0.44, "DD-PBE0": 0.11, "HISS": -0.01, "HSE06, relaxed": 0.41}, {"member": "cell 4, site 101 (In2GaZn)", "r²SCAN": -0.22, "HSE06": -0.42, "DD-PBE0": -0.75, "HISS": -0.92}, {"member": "cell 4, site 110 (In3Zn)", "r²SCAN": 0.32, "HSE06": 0.11, "DD-PBE0": -0.24, "HISS": -0.42, "HSE06, relaxed": 0.13}, {"member": "cell 4, site 84 (In2Zn2)", "r²SCAN": -0.1, "HSE06": -0.23, "HISS": -0.63, "HSE06, relaxed": -0.27}, {"member": "cell 5, site 82 (In4)", "r²SCAN": -0.64, "HSE06": -0.81, "DD-PBE0": -1.15, "HISS": -1.33}, {"member": "cell 5, site 83 (InGaZn)", "r²SCAN": 0.24, "HSE06": 0.07, "DD-PBE0": -0.27, "HISS": -0.43, "HSE06, relaxed": -0.01}, {"member": "cell 5, site 89 (In2Zn2)", "r²SCAN": 0.47, "HSE06": 0.23, "DD-PBE0": -0.1, "HISS": -0.29, "HSE06, relaxed": 0.18}, {"member": "cell 6, site 122 (In2Zn2)", "r²SCAN": -0.39, "HSE06": -0.48, "DD-PBE0": -0.81, "HISS": -0.92, "HSE06, relaxed": -0.52}, {"member": "cell 6, site 78 (In3Zn)", "r²SCAN": -0.18, "HSE06": -0.3, "DD-PBE0": -0.63, "HISS": -0.68, "HSE06, relaxed": -0.34}]}, {"quantity": "the barrier of the lowest hop found at charge +1 (from H on metal to a hydroxyl), in eV", "methods_and_checks": ["Plane-wave PAW DFT, in periodic amorphous cells of about 72 metal atoms that a learned potential quenched and r²SCAN relaxed. r²SCAN found the structures, and the hybrids are single points there. DD-PBE0 has 1/ε∞ of exact exchange, and HISS is a double range-separated hybrid. \"HSE06, relaxed\" is no single point, but has each structure converged again in HSE06. At each charge DFT relaxed starting structures about the site, and for a full shell that stayed there a learned potential proposed more. The lowest form at the site was taken, which needn't be the lowest in the cell. Where hops were searched, it then settled, step by step, into any lower minimum that it reaches with its electrons kept, either over less than 0.2 eV or, if that minimum is no hop away, by a way no higher than its lowest hop. Values are for the settled form unless they say otherwise. Only forms with the H on metal were searched, and a hydroxyl beside trapped electrons may lie lower. Further electrons count as the defect's if a metal within 4.2 Å of the H has a good share of them, so their trap may be a new bond beside it. Some starts at −1 moved metals or an O by 1 to 3 Å to make room for one, and how fast such a form arises is unknown. The learned potential followed up only the first round of those starts, and only where that gave a new or lower form. A hop moves an O or H by over 1.5 Å to another site, or changes what an H is bonded to. It keeps any trapped electrons at every minimum and saddle on its way, and in r²SCAN has a barrier back of at least 0.15 eV. Its barrier is r²SCAN's highest saddle over the start, with no zero-point energy or correction for images. Where it has several, those within 0.1 eV of that one were tested too, and some lower ones, as where its prefactor is large. Its rate adds the waiting time over any of them that lengthens the wait by a quarter or more in some method. An untested one may still be the slowest. A rate is along that one way, and counts no time in any minimum but the start. A hop's end may fall further. A single hop may be undone, so these aren't the activation energies of diffusion. A hop is a site's lowest of its sort in r²SCAN, even where the defect would sooner ionise. A site has no value where none of that sort was converged, and may have none where its search suggests a lower one, so those that have one needn't be typical. Nor has it one in a method in which the hop is shallow, with a filled level at its start or a counted saddle over the conduction edge or within 0.3 eV of it. Against the RPA at the same structures, 36 barriers of defects with H were on average 12% lower in r²SCAN, and 7 to 8% in HSE06 and DD-PBE0, while HISS's scattered by 12%. For 24 of bare vacancies, the root mean square difference was 5% in HSE06 and DD-PBE0, 10% in r²SCAN and 14% in HISS. Converged again in cells eight times as large, in r²SCAN at the lower cutoff, 61 barriers moved by 0.10 eV (root mean square; 12% of their mean), and most where the defect rearranges the film widely. Nine more had saddles whose filled level lay over r²SCAN's conduction edge or within 0.3 eV of it, and at least four of those ionised. Even with their electrons kept at the defect, the nine fell by 25% on average (17% in HSE06 at those structures), and two by over 75%. We found no measured barrier or rate that is known to be this defect's, so these values are unchecked. Models of films' anneals and transistors' drift that were built on like calculations have missed their tests against measurements."], "members": [{"member": "cell 1, site 108 (In2GaZn)", "r²SCAN": 1.74, "DD-PBE0": 1.94, "HISS": 2.25, "HSE06, relaxed": 1.9}, {"member": "cell 1, site 118 (In3Zn)", "r²SCAN": 1.08, "HSE06": 1.16, "DD-PBE0": 1.17, "HISS": 1.4, "HSE06, relaxed": 1.15}, {"member": "cell 1, site 163 (In2Zn)", "r²SCAN": 1.29, "HSE06": 1.31, "DD-PBE0": 1.33, "HISS": 1.52, "HSE06, relaxed": 1.31}, {"member": "cell 2, site 135 (In4)", "note": "Its own metals are In3Zn. In r²SCAN it would probably ionise first.", "r²SCAN": 1.3, "HSE06": 1.3, "DD-PBE0": 1.31, "HISS": 1.38, "HSE06, relaxed": 1.3}, {"member": "cell 2, site 151 (GaZn2)", "r²SCAN": 1.17, "HSE06": 1.26, "DD-PBE0": 1.27, "HISS": 1.56, "HSE06, relaxed": 1.25}, {"member": "cell 2, site 94 (In3Zn)", "note": "In r²SCAN it would probably ionise first.", "r²SCAN": 1.27, "HSE06": 1.26, "DD-PBE0": 1.27, "HISS": 1.39}, {"member": "cell 3, site 105 (GaZn2)", "r²SCAN": 1.06, "HSE06": 1.14, "DD-PBE0": 1.16, "HISS": 1.44, "HSE06, relaxed": 1.15}, {"member": "cell 3, site 114 (In3Zn)", "note": "In r²SCAN it would probably ionise first."}, {"member": "cell 4, site 101 (In2GaZn)", "DD-PBE0": 1.0}, {"member": "cell 4, site 110 (In3Zn)", "HSE06": 1.0, "DD-PBE0": 1.01, "HISS": 1.2, "HSE06, relaxed": 1.0}, {"member": "cell 4, site 84 (In2Zn2)", "note": "In r²SCAN it would probably ionise first.", "r²SCAN": 1.82, "HSE06": 1.93, "DD-PBE0": 1.95, "HISS": 2.22, "HSE06, relaxed": 1.93}, {"member": "cell 5, site 82 (In4)", "r²SCAN": 1.14, "HSE06": 1.18, "DD-PBE0": 1.2, "HISS": 1.38, "HSE06, relaxed": 1.19}, {"member": "cell 5, site 83 (InGaZn)", "r²SCAN": 1.15, "HSE06": 1.16, "DD-PBE0": 1.18, "HISS": 1.33, "HSE06, relaxed": 1.2}, {"member": "cell 5, site 89 (In2Zn2)", "HSE06": 1.41, "DD-PBE0": 1.44, "HISS": 1.87, "HSE06, relaxed": 1.43}, {"member": "cell 6, site 122 (In2Zn2)", "r²SCAN": 1.34, "HSE06": 1.37, "DD-PBE0": 1.39, "HISS": 1.67, "HSE06, relaxed": 1.36}, {"member": "cell 6, site 143 (In2Zn2)", "note": "In r²SCAN it would probably ionise first.", "r²SCAN": 1.18, "HSE06": 1.2, "DD-PBE0": 1.22, "HISS": 1.43, "HSE06, relaxed": 1.2}, {"member": "cell 6, site 78 (In3Zn)", "r²SCAN": 1.34, "HSE06": 1.43, "DD-PBE0": 1.46, "HISS": 1.73, "HSE06, relaxed": 1.44}]}, {"quantity": "the barrier of the lowest hop found at charge +1 (H moves among the metals), in eV", "methods_and_checks": ["Plane-wave PAW DFT, in periodic amorphous cells of about 72 metal atoms that a learned potential quenched and r²SCAN relaxed. r²SCAN found the structures, and the hybrids are single points there. DD-PBE0 has 1/ε∞ of exact exchange, and HISS is a double range-separated hybrid. \"HSE06, relaxed\" is no single point, but has each structure converged again in HSE06. At each charge DFT relaxed starting structures about the site, and for a full shell that stayed there a learned potential proposed more. The lowest form at the site was taken, which needn't be the lowest in the cell. Where hops were searched, it then settled, step by step, into any lower minimum that it reaches with its electrons kept, either over less than 0.2 eV or, if that minimum is no hop away, by a way no higher than its lowest hop. Values are for the settled form unless they say otherwise. Only forms with the H on metal were searched, and a hydroxyl beside trapped electrons may lie lower. Further electrons count as the defect's if a metal within 4.2 Å of the H has a good share of them, so their trap may be a new bond beside it. Some starts at −1 moved metals or an O by 1 to 3 Å to make room for one, and how fast such a form arises is unknown. The learned potential followed up only the first round of those starts, and only where that gave a new or lower form. A hop moves an O or H by over 1.5 Å to another site, or changes what an H is bonded to. It keeps any trapped electrons at every minimum and saddle on its way, and in r²SCAN has a barrier back of at least 0.15 eV. Its barrier is r²SCAN's highest saddle over the start, with no zero-point energy or correction for images. Where it has several, those within 0.1 eV of that one were tested too, and some lower ones, as where its prefactor is large. Its rate adds the waiting time over any of them that lengthens the wait by a quarter or more in some method. An untested one may still be the slowest. A rate is along that one way, and counts no time in any minimum but the start. A hop's end may fall further. A single hop may be undone, so these aren't the activation energies of diffusion. A hop is a site's lowest of its sort in r²SCAN, even where the defect would sooner ionise. A site has no value where none of that sort was converged, and may have none where its search suggests a lower one, so those that have one needn't be typical. Nor has it one in a method in which the hop is shallow, with a filled level at its start or a counted saddle over the conduction edge or within 0.3 eV of it. Against the RPA at the same structures, 36 barriers of defects with H were on average 12% lower in r²SCAN, and 7 to 8% in HSE06 and DD-PBE0, while HISS's scattered by 12%. For 24 of bare vacancies, the root mean square difference was 5% in HSE06 and DD-PBE0, 10% in r²SCAN and 14% in HISS. Converged again in cells eight times as large, in r²SCAN at the lower cutoff, 61 barriers moved by 0.10 eV (root mean square; 12% of their mean), and most where the defect rearranges the film widely. Nine more had saddles whose filled level lay over r²SCAN's conduction edge or within 0.3 eV of it, and at least four of those ionised. Even with their electrons kept at the defect, the nine fell by 25% on average (17% in HSE06 at those structures), and two by over 75%. We found no measured barrier or rate that is known to be this defect's, so these values are unchecked. Models of films' anneals and transistors' drift that were built on like calculations have missed their tests against measurements."], "members": [{"member": "cell 1, site 108 (In2GaZn)", "r²SCAN": 2.48, "HSE06": 2.67, "DD-PBE0": 2.68, "HISS": 2.9, "HSE06, relaxed": 2.65}, {"member": "cell 1, site 118 (In3Zn)", "r²SCAN": 2.52, "HSE06": 2.59, "DD-PBE0": 2.6, "HISS": 2.83, "HSE06, relaxed": 2.6}, {"member": "cell 1, site 163 (In2Zn)", "HSE06": 1.2, "DD-PBE0": 1.21, "HISS": 1.25}, {"member": "cell 2, site 135 (In4)", "note": "Its own metals are In3Zn. In r²SCAN it would probably ionise first.", "r²SCAN": 1.05, "HISS": 0.77, "HSE06, relaxed": 1.0}, {"member": "cell 2, site 151 (GaZn2)", "r²SCAN": 2.58, "HSE06": 2.53, "DD-PBE0": 2.53, "HISS": 2.59, "HSE06, relaxed": 2.53}, {"member": "cell 2, site 94 (In3Zn)", "note": "In r²SCAN it would probably ionise first.", "r²SCAN": 1.73, "HSE06": 1.79, "DD-PBE0": 1.79, "HISS": 1.95}, {"member": "cell 3, site 114 (In3Zn)", "note": "In r²SCAN it would probably ionise first."}, {"member": "cell 3, site 164 (In3Ga)", "note": "In r²SCAN it would probably ionise first.", "r²SCAN": 1.31, "HSE06": 1.29, "DD-PBE0": 1.29, "HISS": 1.33, "HSE06, relaxed": 1.28}, {"member": "cell 4, site 101 (In2GaZn)", "r²SCAN": 2.54, "HSE06": 2.58, "DD-PBE0": 2.6, "HISS": 2.79}, {"member": "cell 4, site 110 (In3Zn)", "r²SCAN": 1.75, "HSE06": 1.84, "DD-PBE0": 1.84, "HISS": 2.06, "HSE06, relaxed": 1.82}, {"member": "cell 4, site 84 (In2Zn2)", "note": "In r²SCAN it would probably ionise first.", "r²SCAN": 1.59, "HSE06": 1.57, "DD-PBE0": 1.57, "HISS": 1.61, "HSE06, relaxed": 1.56}, {"member": "cell 5, site 82 (In4)", "r²SCAN": 2.15, "HSE06": 2.18, "DD-PBE0": 2.19, "HISS": 2.31, "HSE06, relaxed": 2.19}, {"member": "cell 5, site 83 (InGaZn)", "r²SCAN": 2.22, "HSE06": 2.34, "DD-PBE0": 2.35, "HISS": 2.53, "HSE06, relaxed": 2.36}, {"member": "cell 5, site 89 (In2Zn2)", "r²SCAN": 0.29, "HSE06": 0.28, "DD-PBE0": 0.27, "HISS": 0.27, "HSE06, relaxed": 0.29}, {"member": "cell 6, site 122 (In2Zn2)", "r²SCAN": 2.97, "HSE06": 2.99, "DD-PBE0": 3.01, "HISS": 3.25, "HSE06, relaxed": 2.98}, {"member": "cell 6, site 143 (In2Zn2)", "note": "In r²SCAN it would probably ionise first.", "r²SCAN": 0.83, "HSE06": 0.68, "DD-PBE0": 0.68, "HISS": 0.47, "HSE06, relaxed": 0.71}]}]}